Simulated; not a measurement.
{"formula": "SmPd2Ga", "space_group": "Pnma", "property": "optical response and colour of a metal", "method": {"name": "r²SCAN", "program": "our DFT code", "known_error": "In our tests on 21 metals, its reflectance near 633 nm missed the measured one by 4 percentage points in the median, but by 19 to 28 in copper, TiN and AuAl₂, and in an earlier test by 38 in VN."}, "notes": ["The spectrum is that of independent particles, without local fields or spin–orbit coupling. The free electrons' damping isn't calculated, but taken as 0.1 eV. The transitions between bands are smeared by 0.1 eV, and their lifetimes, which would smooth peaks and dips, are left out.", "A reflectance is a flat surface's at normal incidence, and the colour is that of its mirror reflection in daylight. They and ε are means over polarisations. The film is free-standing and has that mean ε, and the sunlight is AM1.5G. The sphere is far smaller than the wavelength, and a value for a range is a mean over photon energy.", "The 4f electrons of Sm are held in the core, so every transition from or to them is missing.", "The lowest plasmon is taken as the first energy at which ε₁ rises through zero with an ε₂ under 2, or under 5 if that zero is sharp. The strongest peak of energy loss can lie far higher. Over 8 eV ε₁ often grazes zero, so the plasmon can be many eV wide, and another zero could have counted. Its energy hasn't been tested against measurement.", "The remaining notes are on the crystal's structure and ground state.", "Sm is calculated as trivalent, with its 4f electrons held in the core, so their moment and levels are left out. Its PAW file is pslibrary's, regenerated with an added f projector that was set by agreement with VASP."], "structure": {"cell": {"a": 7.457, "b": 7.087, "c": 5.665}, "sites": [["Sm", "4c", 0.0327, 0.25, 0.148], ["Pd", "8d", 0.1794, 0.0526, 0.5886], ["Ga", "4c", 0.3815, 0.25, 0.8525]], "relaxed_in": "r²SCAN", "starting_structure": "a calculated one from the Materials Project"}, "values": {"unscreened_plasma_energy_of_free_electrons_eV": 3.3, "least_unscreened_plasma_energy_over_polarisations_eV": 2.91, "polarisation_of_plasmon_and_onset": "along b", "lowest_plasmon_eV": 12.51, "interband_onset_eV": null, "reflectance_percent": {"450 nm": 51, "550 nm": 51, "633 nm": 54, "650 nm": 54}, "permittivity_at_633_nm": {"ε1": -2.2, "ε2": 19}, "interband_ε2": {"0.5 eV": 63, "0.75 eV": 39, "1 eV": 34, "1.25 eV": 24, "1.5 eV": 25, "2 eV": 18, "3 eV": 12, "5 eV": 6.1}, "plasmonic_quality_−ε1/ε2_at_633_nm": 0.11, "colour_CIELAB": {"L*": 77, "a*": 1, "b*": 1, "C*": 2}, "sunlight_absorbed_by_an_opaque_piece_percent": 43, "daylight_through_a_10_nm_film_percent": 26, "width_of_hyperbolic_range_eV": 0.0, "absorption_of_a_small_sphere_in_water_um2_per_um3": {"400 to 700 nm": 17, "700 to 1350 nm": 5.6}, "mean_interband_ε2_from_800_to_2500_nm": 34}, "ground_state": {"method": "r²SCAN", "program": "our DFT code", "energy_above_hull_meV_per_atom": 0, "magnetic_order_without_4f_moments": "none"}, "notes_on_the_results": {"notes": ["The free electrons' plasma energy is 3.30 eV (3.0 along a, 3.9 along b and 2.9 along c). The plasmon is given for light polarised along b, where the crystal conducts best. That polarisation's ε₁ first rises through zero at 1.89 eV, but with an ε₂ of 12 that is too damped to count as a plasmon. The lowest zero that is sharp, or has little loss, is the plasmon at 12.51 eV.", "For light polarised along b, the ε₂ of the transitions between bands is already over 1 at 0.3 eV, the lowest energy that is looked at, so no onset is given. A clear window, in which it stays under 1 just above the plasmon, is looked for only where the plasmon lies under 5 eV.", "At 633 nm, by axis, ε is −8.4 + 23i along a, 1.7 + 12i along b and 0.18 + 22i along c. Depending on the polarisation, it reflects 64% along a, 43% along b and 55% along c, a contrast of 21 points.", "The absorption of a small sphere of it in water has no strong, clear peak between 0.5 and 5 eV, but rises to 74 μm² per μm³ by 5 eV. The sphere's plasmon needs ε₁ near −3.5 and a small ε₂.", "From 1.01 eV to 2.55 eV, ε₁ is negative for one polarisation and positive for another, and that is the widest of several such stretches. But to count as hyperbolic it has to be larger in size than ε₂ in both, and no such range is 0.05 eV wide. Within that stretch it comes nearest at 1.28 eV, where ε is 1.7 + 25i along a, −12 + 23i along b and 8.6 + 23i along c."]}, "run_times": {"this_property": ["Our DFT code, r²SCAN single point with independent-particle optics (16 atoms, 200 k-points, 100-point k-mesh for the optics, 269 bands, k·p interpolation between the k-points): 3.8 min on 4 vCPUs (AMD EPYC)."]}}